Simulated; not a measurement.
{"formula": "Ca3NiPd8", "space_group": "R-3m", "property": "magnetic moments under pressure", "method": {"name": "r²SCAN, from cells of slightly less and more volume with the shape and atoms relaxed, at 0 K", "program": "dft", "known_error": "In our tests of r²SCAN on three strongly magnetic metals, the net moment's fall with pressure was within 12% of the measured one in two of them, but three times too small in YFe₂, and in 29 crystals whose d ln m/d ln V was 1 or more, another meta-GGA found no magnetic order in half, and typically differed by a factor of two in the rest."}, "notes": ["The remaining notes are on the crystal's structure and ground state.", "r²SCAN can give a metal moments that are too large, or that the real one lacks, and can choose the wrong order."], "structure": {"cell": {"a": 5.359, "c": 25.844}, "sites": [["Ca", "3a", 0, 0, 0], ["Ca", "6c", 0, 0, 0.1405], ["Ni", "3b", 0, 0, 0.5], ["Pd", "6c", 0, 0, 0.3327], ["Pd", "18h", 0.1665, 0.8335, 0.2457]], "relaxed_in": "r²SCAN", "starting_structure": "a calculated one from the Open Quantum Materials Database"}, "values": {"log_moment_slope_with_log_volume": 1.36, "hydrostatic_bulk_modulus_GPa": 113}, "ground_state": {"method": "r²SCAN", "program": "dft", "energy_above_hull_meV_per_atom": 28, "magnetic_order": "antiferromagnetic"}, "notes_on_the_results": {"notes": ["With 2% less and more volume (steps of 0.02 in ln V), and the shape and atoms relaxed, in the same magnetic order, the pressure changes by +2.38 and −2.15 GPa, which is a bulk modulus of 113 GPa. Each 1% of volume changes a by 0.34% and c by 0.32%.", "The integral of the spin density's size, which is 0.15 μB per atom, changes by −2.76% when squeezed and by +2.66% when stretched, so d ln m/d ln V is 1.36."]}, "run_times": {"this_property": ["r²SCAN relaxation in a fixed cell, 5 runs (24 atoms, 256 k-points, spin-polarised): from 84 s to 2.1 min (both of those: 2 steps) on 16 vCPUs (Intel Xeon), summing to 9.0 min."]}}